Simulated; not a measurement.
{"material": "amorphous SiO₂/largely crystalline HfO₂ with an oxide layer of 75% Mg and 25% Sc", "family": "dipole layers between amorphous silica and largely crystalline hafnia", "design": {"dopant": "Mg", "codopant": "Sc", "share": 25}, "added_cations_1e14_per_cm2": {"Mg": 5.44, "Sc": 1.81}, "method": "Learned potentials made this structure. NEP89 quenched the two films, and PET-MAD relaxed them, and then, with every mass set to 25 u, melted the middle of the stack at 5000 K, held it at 3200 K for 4.5 ps, cooled it to 1400 K in 9 ps and then to 100 K, and relaxed it. r²SCAN at 500 eV (PAW, Γ point, dipole correction) then relaxed it for up to 12 steps, towards 0.12 eV/Å. Atoms tagged 0 stayed where the potentials put them, and those tagged 2 moved as one body. The undoped stacks' and crystalline oxides' values were calculated beforehand in the DFT code, with the same PAW files. A threshold shift is the vacuum step of a blank, which is the same stack with a layer of HfO₂, less this stack's.", "check_against_measurements": "This method missed its check: for six elements, differences between mean shifts were 0.32 V off, where 0.25 was allowed and predicting no change gives 0.44. That supports a large change's direction, and not its size. The other quantities are unchecked. Measured with Sc alone, in other stacks: −0.05 V for a whole film of its oxide, with fixed charge taken out (Adachi et al., ECS Transactions 11(4), 157, 2007).", "limits": "There is no silicon channel, gate metal or fixed charge, and the layer was put at the interface by hand. The potentials have no explicit long-range electrostatics. PET-MAD's energies favour large dipoles more than r²SCAN's do, so it probably exaggerates differences between layers. The slab's free faces can set its gap. The melt's height is fixed by an assumed volume for each oxide, which the added thickness mostly repeats.", "note": "This is one small glass. Its step scatters from glass to glass by 0.6 to 1.2 V, depending on the layer, so only the mean of many is a prediction. A state's shares are as the DFT code divides it among the atoms, and another division would give other shares.", "zero_of_the_shifts": "The blank only adds HfO₂ to HfO₂, which should shift nothing, yet its vacuum step lies 0.26 ± 0.05 V from that of the stack with no layer, for an unknown cause. So the zero of these shifts is unsure by about that much, and those from the blank were mostly more negative than the measured ones.", "threshold_shift_of_all_cells_V": {"mean": -0.385, "standard_error": 0.079, "cells": 128, "mean_from_the_stack_with_no_layer": -0.121}, "r2SCAN": {"vacuum_step_hafnia_less_silica_eV": -0.936, "slab_gap_eV": 4.109, "highest_filled_state_shares": {"Si": 0.0, "O": 0.96, "Hf": 0.04, "Mg": 0.0, "Sc": 0.0}, "lowest_empty_state_shares": {"Si": 0.0, "O": 0.37, "Hf": 0.62, "Mg": 0.0, "Sc": 0.01}, "threshold_shift_V": -0.59, "largest_force_left_eV_per_angstrom": 0.075, "dopants": {"Mg": {"effective_coordination_number": 3.82, "oxygen_bond_angstrom": 2.0, "share_of_its_oxygens_on_Si": 0.83, "share_of_its_oxygens_on_Hf": 0.28}, "Sc": {"effective_coordination_number": 4.14, "oxygen_bond_angstrom": 2.018, "share_of_its_oxygens_on_Si": 0.78, "share_of_its_oxygens_on_Hf": 0.33}}, "Si_O_Si_bridges": 37, "oxygens_on_one_Si": 22, "O_O_bonds": 0}, "structure_from_the_learned_potentials": {"cell_angstrom": [10.5, 10.5, 29.0], "elements": "Si Si O O Si O Si O Si Si O O O O O O Si O O Si O O Si O O O O O Si O O O O Si O O Si Si O O Si O Si Si O O Si Si O O O O O O Si O O O O O O O Si O O Si O Si Si O O Si O O O Hf Hf O Hf Hf O Hf Hf O O O O O O Hf O O O O O O O O O Hf Hf O O O Hf Hf O O O Hf O O O O Hf O Hf O O Hf Hf O Hf Hf Hf Hf O O O O O Hf O Hf O O O O O Hf O O O Hf O O O O O Mg Mg Mg Mg O Mg Sc Sc O O O Mg", "tags": "10101111000111100010000110110000000110011110001110101001110001100001000111221222111212212211122122212112111212222121112212112121112222112121112211111111111111111", "positions_angstrom": [[5.116, 4.977, 14.831], [3.743, 7.962, 6.505], [9.353, 0.504, 12.821], [6.683, 7.696, 8.4], [2.263, 5.603, 14.43], [1.308, 7.932, 9.786], [6.431, 8.382, 11.52], [2.725, 5.66, 9.598], [7.82, 4.75, 7.558], [2.595, 2.684, 7.835], [5.491, 1.182, 6.672], [3.017, 10.184, 12.697], [5.801, 3.635, 15.443], [5.54, 10.479, 13.271], [6.023, 9.591, 10.523], [7.615, 5.301, 9.077], [2.109, 6.927, 8.815], [10.08, 1.79, 8.671], [6.232, 6.888, 10.806], [6.416, 6.373, 9.285], [4.412, 10.348, 8.634], [3.906, 3.559, 8.154], [4.159, 0.345, 7.097], [7.724, 8.703, 12.358], [5.25, 8.032, 12.665], [9.396, 4.462, 7.395], [4.091, 2.111, 13.507], [4.588, 1.183, 11.1], [6.806, 7.455, 6.788], [1.114, 6.364, 7.683], [6.284, 1.548, 9.168], [2.072, 2.208, 9.271], [2.573, 7.153, 5.653], [4.028, 4.717, 9.275], [5.128, 5.672, 8.622], [0.073, 3.568, 10.49], [10.176, 8.168, 9.881], [6.64, 1.864, 7.603], [7.368, 5.939, 6.533], [3.436, 4.516, 14.946], [10.389, 10.334, 11.789], [5.409, 5.009, 13.262], [5.409, 8.995, 13.997], [9.496, 8.738, 6.86], [3.752, 9.564, 6.205], [1.523, 3.654, 7.161], [4.158, 0.771, 12.635], [0.569, 2.181, 9.938], [4.534, 4.395, 10.785], [0.493, 5.216, 5.465], [9.112, 5.355, 12.747], [6.892, 3.44, 7.325], [0.019, 1.668, 15.516], [9.544, 8.254, 8.422], [1.056, 6.641, 6.091], [9.575, 6.95, 10.724], [9.729, 9.591, 10.498], [0.747, 1.026, 11.098], [3.296, 7.754, 8.07], [2.926, 1.389, 6.944], [8.011, 1.134, 7.205], [0.502, 9.013, 12.572], [0.296, 0.199, 16.084], [10.473, 7.84, 5.908], [5.292, 7.533, 6.173], [9.605, 1.288, 7.177], [10.063, 10.273, 6.795], [5.33, 0.408, 9.855], [0.107, 3.94, 6.457], [7.954, 8.522, 6.318], [10.096, 2.412, 6.069], [9.777, 5.354, 14.193], [3.191, 2.612, 19.464], [0.363, 7.404, 17.603], [1.903, 4.057, 21.718], [8.623, 0.556, 23.1], [7.472, 9.748, 16.887], [4.622, 7.561, 21.524], [3.376, 0.558, 23.109], [6.037, 2.307, 21.999], [9.833, 6.975, 14.478], [4.791, 8.078, 16.614], [7.558, 0.767, 13.5], [9.874, 4.06, 21.513], [0.682, 2.269, 19.877], [9.873, 0.558, 21.517], [4.672, 2.311, 23.476], [6.044, 9.286, 19.854], [4.622, 0.561, 21.522], [0.79, 5.808, 21.999], [9.086, 4.477, 15.36], [4.036, 8.823, 14.827], [7.255, 0.854, 18.039], [9.871, 7.559, 21.514], [1.902, 7.56, 21.719], [7.412, 1.146, 15.476], [9.92, 2.31, 23.474], [7.48, 9.309, 23.523], [7.48, 5.804, 23.528], [10.098, 7.664, 19.397], [6.037, 9.308, 22.001], [6.47, 4.27, 18.019], [6.63, 7.761, 17.435], [2.23, 2.308, 23.535], [2.045, 6.337, 17.663], [1.674, 0.503, 19.337], [3.313, 5.109, 18.75], [2.231, 9.308, 23.534], [3.447, 10.421, 18.997], [3.375, 7.558, 23.111], [7.152, 0.558, 21.708], [4.622, 4.065, 21.524], [1.902, 0.558, 21.721], [0.946, 0.459, 17.547], [0.79, 2.307, 22.003], [0.778, 9.265, 19.886], [6.919, 2.563, 16.91], [6.101, 5.647, 19.925], [9.922, 9.304, 23.474], [8.626, 7.554, 23.1], [7.847, 4.3, 19.469], [7.479, 2.305, 23.522], [5.282, 0.526, 18.983], [6.926, 7.543, 19.348], [0.789, 9.307, 22.002], [1.671, 3.932, 19.408], [7.152, 4.058, 21.709], [3.421, 7.684, 17.888], [6.126, 2.423, 19.908], [5.367, 9.956, 17.182], [7.149, 7.556, 21.716], [3.375, 4.058, 23.11], [9.921, 5.805, 23.471], [8.625, 4.055, 23.098], [0.92, 5.894, 19.77], [2.747, 6.544, 13.189], [4.672, 5.808, 23.485], [6.971, 2.256, 12.576], [2.229, 5.808, 23.53], [4.785, 3.842, 19.194], [8.581, 6.129, 19.401], [6.646, 8.962, 15.018], [4.674, 9.31, 23.48], [6.035, 5.805, 22.007], [1.208, 9.594, 15.268], [8.73, 3.228, 17.966], [9.421, 9.754, 16.24], [5.185, 6.341, 15.635], [0.873, 4.789, 14.221], [4.391, 6.092, 12.054], [5.388, 3.295, 12.223], [4.128, 2.572, 15.45], [9.494, 5.004, 10.913], [4.942, 2.229, 17.474], [0.006, 8.066, 15.846], [10.181, 3.349, 16.494], [2.155, 8.747, 13.682], [8.522, 8.714, 18.789], [2.022, 6.661, 15.657], [1.16, 4.304, 17.491], [9.318, 7.548, 12.622]]}, "structure_after_r2SCAN": {"cell_angstrom": [10.5, 10.5, 29.0], "elements": "Si Si O O Si O Si O Si Si O O O O O O Si O O Si O O Si O O O O O Si O O O O Si O O Si Si O O Si O Si Si O O Si Si O O O O O O Si O O O O O O O Si O O Si O Si Si O O Si O O O Hf Hf O Hf Hf O Hf Hf O O O O O O Hf O O O O O O O O O Hf Hf O O O Hf Hf O O O Hf O O O O Hf O Hf O O Hf Hf O Hf Hf Hf Hf O O O O O Hf O Hf O O O O O Hf O O O Hf O O O O O Mg Mg Mg Mg O Mg Sc Sc O O O Mg", "tags": "10101111000111100010000110110000000110011110001110101001110001100001000111221222111212212211122122212112111212222121112212112121112222112121112211111111111111111", "positions_angstrom": [[4.94, 4.966, 14.819], [3.743, 7.962, 6.505], [9.235, 0.538, 12.776], [6.683, 7.696, 8.4], [2.103, 5.602, 14.378], [1.303, 7.938, 9.782], [6.369, 8.391, 11.519], [2.729, 5.668, 9.602], [7.82, 4.75, 7.558], [2.595, 2.684, 7.835], [5.491, 1.182, 6.672], [2.883, 10.176, 12.657], [5.614, 3.607, 15.401], [5.382, 10.467, 13.265], [6.002, 9.603, 10.52], [7.615, 5.301, 9.077], [2.109, 6.927, 8.815], [10.08, 1.79, 8.671], [6.244, 6.898, 10.802], [6.416, 6.373, 9.285], [4.412, 10.348, 8.634], [3.906, 3.559, 8.154], [4.159, 0.345, 7.097], [7.634, 8.752, 12.396], [5.145, 8.031, 12.615], [9.396, 4.462, 7.395], [3.938, 2.109, 13.457], [4.505, 1.158, 11.068], [6.806, 7.455, 6.788], [1.114, 6.364, 7.683], [6.284, 1.548, 9.168], [2.072, 2.208, 9.271], [2.573, 7.153, 5.653], [4.028, 4.717, 9.275], [5.128, 5.672, 8.622], [0.075, 3.622, 10.439], [10.175, 8.198, 9.881], [6.64, 1.864, 7.603], [7.368, 5.939, 6.533], [3.264, 4.502, 14.887], [10.295, 10.385, 11.766], [5.281, 5.037, 13.262], [5.247, 8.978, 13.969], [9.496, 8.738, 6.86], [3.752, 9.564, 6.205], [1.523, 3.654, 7.161], [4.026, 0.765, 12.593], [0.561, 2.213, 9.931], [4.516, 4.389, 10.781], [0.493, 5.216, 5.465], [8.956, 5.348, 12.685], [6.892, 3.44, 7.325], [-0.216, 1.662, 15.444], [9.544, 8.254, 8.422], [1.056, 6.641, 6.091], [9.555, 6.989, 10.722], [9.697, 9.634, 10.447], [0.682, 1.078, 11.112], [3.296, 7.754, 8.07], [2.926, 1.389, 6.944], [8.011, 1.134, 7.205], [0.376, 9.046, 12.545], [0.069, 0.205, 16.04], [10.473, 7.84, 5.908], [5.292, 7.533, 6.173], [9.605, 1.288, 7.177], [10.063, 10.273, 6.795], [5.312, 0.42, 9.854], [0.107, 3.94, 6.457], [7.954, 8.522, 6.318], [10.096, 2.412, 6.069], [9.643, 5.347, 14.123], [2.932, 2.591, 19.433], [0.138, 7.414, 17.567], [1.616, 4.052, 21.68], [8.336, 0.55, 23.062], [7.244, 9.744, 16.888], [4.334, 7.556, 21.487], [3.089, 0.553, 23.072], [5.75, 2.302, 21.962], [9.737, 6.966, 14.41], [4.543, 8.065, 16.593], [7.434, 0.7, 13.5], [9.587, 4.055, 21.476], [0.416, 2.272, 19.845], [9.586, 0.554, 21.48], [4.385, 2.306, 23.438], [5.776, 9.28, 19.816], [4.335, 0.556, 21.484], [0.503, 5.803, 21.962], [8.947, 4.505, 15.31], [3.862, 8.792, 14.771], [6.996, 0.843, 18.033], [9.584, 7.554, 21.477], [1.615, 7.555, 21.682], [7.211, 1.107, 15.473], [9.633, 2.305, 23.436], [7.193, 9.304, 23.486], [7.193, 5.798, 23.491], [9.846, 7.652, 19.352], [5.75, 9.303, 21.964], [6.209, 4.246, 17.985], [6.356, 7.749, 17.43], [1.942, 2.303, 23.497], [1.801, 6.319, 17.631], [1.414, 0.501, 19.306], [3.052, 5.098, 18.732], [1.944, 9.303, 23.496], [3.173, 10.399, 18.938], [3.088, 7.553, 23.074], [6.865, 0.552, 21.67], [4.335, 4.06, 21.486], [1.615, 0.553, 21.684], [0.698, 0.502, 17.506], [0.502, 2.302, 21.966], [0.505, 9.265, 19.847], [6.68, 2.536, 16.889], [5.848, 5.632, 19.885], [9.634, 9.299, 23.436], [8.339, 7.549, 23.063], [7.587, 4.298, 19.429], [7.192, 2.3, 23.485], [5.006, 0.514, 18.941], [6.672, 7.539, 19.325], [0.501, 9.302, 21.965], [1.416, 3.922, 19.38], [6.865, 4.053, 21.672], [3.188, 7.654, 17.871], [5.844, 2.41, 19.876], [5.129, 9.946, 17.139], [6.862, 7.551, 21.678], [3.088, 4.052, 23.073], [9.634, 5.8, 23.433], [8.338, 4.05, 23.061], [0.655, 5.888, 19.738], [2.619, 6.56, 13.164], [4.385, 5.804, 23.448], [6.826, 2.179, 12.589], [1.942, 5.803, 23.493], [4.521, 3.832, 19.153], [8.329, 6.117, 19.361], [6.469, 8.929, 15.0], [4.387, 9.305, 23.442], [5.748, 5.8, 21.969], [1.016, 9.608, 15.248], [8.472, 3.232, 17.914], [9.205, 9.747, 16.196], [4.979, 6.316, 15.643], [0.732, 4.784, 14.11], [4.261, 6.1, 12.045], [5.296, 3.303, 12.27], [3.926, 2.552, 15.407], [9.461, 5.038, 10.873], [4.685, 2.21, 17.419], [-0.2, 8.079, 15.808], [9.95, 3.326, 16.468], [2.001, 8.757, 13.666], [8.266, 8.702, 18.75], [1.847, 6.627, 15.628], [0.915, 4.286, 17.459], [9.221, 7.57, 12.594]]}, "run_times": ["melt and quench of 2 cells with the learned potential PET-MAD, 64 runs (161 atoms): 1,972 to 5,791 s each on 4 vCPUs (AMD EPYC, Intel Xeon).", "r²SCAN relaxation, 128 runs (161 atoms): 85 to 767 s each on 16 vCPUs (AMD EPYC, Intel Xeon).", "HSE06 single point, 4 runs (161 atoms): 411 to 1,130 s each on 16 vCPUs (AMD EPYC, Intel Xeon)."]}